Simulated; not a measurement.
{"material": "amorphous Hf₀.₈Sm₀.₂O₁.₉ on GaN", "family": "amorphous insulators on GaN and silicon carbide", "design": {"channel": "GaN", "host": "Hf", "guest": "Sm", "share": 0.2, "nitrogen": 0}, "what": "one periodic stack of amorphous Hf₀.₈Sm₀.₂O₁.₉ and GaN(0001), with two interfaces", "formula": "Ga120Hf32Sm8H18N120O85", "method": "Quenched from the melt with the learned potential PET-MAD, and partly relaxed in r²SCAN (our DFT code) with the channel's inner planes held. The barriers use this stack's line-up, HSE06 edges for the channel, and dielectric-dependent PBE0 edges for the vibrating glass. The channel is two mirrored halves, whose backs are capped with hydrogen and face each other across a gap.", "check_against_measurements": {"summary": "Barriers for holes were compared with 18 photoemission values from three groups, mostly of simple oxides on GaN. A change of insulator within one group's values was 0.63 eV off, against 1.03 eV for predicting no change, but among the metal oxides alone it was hardly better than predicting no change. Barriers for electrons failed the same check (1.6 eV off, no better than no change), and oxynitrides, the interface's own dipole and the other properties are unchecked.", "properties": {"barrier for holes": {"bar": "missed, with an error in a change of 0.63 eV, where 0.5 was allowed and predicting no change gives 1.03", "least_change_taken_as_resolved": "0.65 eV"}}, "failed": {"barrier for electrons": "an error in a change of 1.63 eV, against a bar of 0.50 and 1.60 for predicting no change"}}, "known_limit": "Against 12 measured cases on GaN and SiC, ten of this method's conduction edges were within about 0.8 eV, as often high as low. MgO's was about 3 eV too low, and that of an oxide of Al and Ti 1.5 eV too high. So a change in the barrier for electrons between insulators was no better than predicting none. Where our DFT code holds a lanthanide's 4f shell in the core, it uses pslibrary's PAW files with an added f projector. That projector was set by agreement with VASP, so a repeat in VASP isn't wholly independent.", "caveats": ["The learned potential treated Sm as Y. DFT has Sm with its 4f shell in the core, so the edges leave out any 4f levels.", "By our own rule, a cell is partly crystallised if its cations' strongest Bragg peak is over half a perfect crystal's. Glassy ones have 0.15 to 0.4 of it, and some lie between.", "The hybrid's gaps of these glasses can miss those of real films by about 2 eV either way. Silica's is 9.9 eV against a measured 8.9 (Afanas'ev and Stesmans, 2000), and MgO's barriers on GaN are 2.3 eV for holes and 0.1 for electrons, against a measured 1.2 and 2.8 (Supardan and colleagues, 2019)."], "against_photoemission": "This very pair wasn't compared. In the check's HfO₂ on GaN, the barrier for holes is 0.31 eV above the median of 2 series of measurements (whose values span 1.3 eV). This design may miss by another amount.", "quench_ps": 13.8, "partly_crystallised": false, "strongest_bragg_peak_of_the_cations": 0.271, "barriers_ev": {"electrons": 1.834, "holes": 1.2}, "r2scan_gap_at_one_k_point_ev": 2.306, "largest_force_left_ev_angstrom": 0.434, "structure_from_learned_potential": {"lattice_angstrom": [[9.567, 5.524, 0.0], [-9.567, 5.524, 0.0], [0.0, 0.0, 47.035]], "sites_fractional": [["Ga", 0.9962, 0.4992, 0.5958], ["Ga", 0.1619, 0.8283, 0.5974], ["Ga", 0.0026, 0.9986, 0.5943], ["Ga", 0.1728, 0.3338, 0.5971], ["Ga", 0.3309, 0.6662, 0.5954], ["Ga", 0.3327, 0.1634, 0.5977], ["Ga", 0.5018, 0.5019, 0.5953], ["Ga", 0.6629, 0.8354, 0.5962], ["Ga", 0.4955, 0.9967, 0.5963], ["Ga", 0.6653, 0.328, 0.5991], ["Ga", 0.8303, 0.6669, 0.5944], ["Ga", 0.8347, 0.1706, 0.5952], ["N", 0.1626, 0.665, 0.5828], ["N", 0.3283, 0.9957, 0.5833], ["N", 0.1697, 0.1667, 0.5826], ["N", 0.335, 0.5012, 0.5825], ["N", 0.4988, 0.834, 0.582], ["N", 0.4999, 0.3309, 0.5845], ["N", 0.6655, 0.6704, 0.5822], ["N", 0.8335, 0.0005, 0.5835], ["N", 0.6639, 0.1639, 0.583], ["N", 0.8261, 0.4959, 0.5829], ["N", 0.9989, 0.8308, 0.5819], ["N", 0.0057, 0.3362, 0.5831], ["Ga", 0.1661, 0.6668, 0.5413], ["Ga", 0.3324, 0.9993, 0.5416], ["Ga", 0.1679, 0.1673, 0.5412], ["Ga", 0.3333, 0.5001, 0.5412], ["Ga", 0.5001, 0.8337, 0.541], ["Ga", 0.5003, 0.3325, 0.5421], ["Ga", 0.6664, 0.6674, 0.5409], ["Ga", 0.8331, 0.9998, 0.5414], ["Ga", 0.6659, 0.1665, 0.5415], ["Ga", 0.8317, 0.4986, 0.5414], ["Ga", 0.0005, 0.8329, 0.5408], ["Ga", 0.0016, 0.3342, 0.5414], ["N", 0.0, 0.5, 0.5277], ["N", 0.1667, 0.8333, 0.5277], ["N", 0.0, 0.0, 0.5277], ["N", 0.1667, 0.3333, 0.5277], ["N", 0.3333, 0.6667, 0.5277], ["N", 0.3333, 0.1667, 0.5277], ["N", 0.5, 0.5, 0.5277], ["N", 0.6667, 0.8333, 0.5277], ["N", 0.5, 0.0, 0.5277], ["N", 0.6667, 0.3333, 0.5277], ["N", 0.8333, 0.6667, 0.5277], ["N", 0.8333, 0.1667, 0.5277], ["Ga", 0.0, 0.5, 0.4861], ["Ga", 0.1667, 0.8333, 0.4861], ["Ga", 0.0, 0.0, 0.4861], ["Ga", 0.1667, 0.3333, 0.4861], ["Ga", 0.3333, 0.6667, 0.4861], ["Ga", 0.3333, 0.1667, 0.4861], ["Ga", 0.5, 0.5, 0.4861], ["Ga", 0.6667, 0.8333, 0.4861], ["Ga", 0.5, 0.0, 0.4861], ["Ga", 0.6667, 0.3333, 0.4861], ["Ga", 0.8333, 0.6667, 0.4861], ["Ga", 0.8333, 0.1667, 0.4861], ["N", 0.1667, 0.6667, 0.4725], ["N", 0.3333, 1.0, 0.4725], ["N", 0.1667, 0.1667, 0.4725], ["N", 0.3333, 0.5, 0.4725], ["N", 0.5, 0.8333, 0.4725], ["N", 0.5, 0.3333, 0.4725], ["N", 0.6667, 0.6667, 0.4725], ["N", 0.8333, 1.0, 0.4725], ["N", 0.6667, 0.1667, 0.4725], ["N", 0.8333, 0.5, 0.4725], ["N", 0.0, 0.8333, 0.4725], ["N", 1.0, 0.3333, 0.4725], ["Ga", 0.1667, 0.6667, 0.4309], ["Ga", 0.3333, 1.0, 0.4309], ["Ga", 0.1667, 0.1667, 0.4309], ["Ga", 0.3333, 0.5, 0.4309], ["Ga", 0.5, 0.8333, 0.4309], ["Ga", 0.5, 0.3333, 0.4309], ["Ga", 0.6667, 0.6667, 0.4309], ["Ga", 0.8333, 1.0, 0.4309], ["Ga", 0.6667, 0.1667, 0.4309], ["Ga", 0.8333, 0.5, 0.4309], ["Ga", 0.0, 0.8333, 0.4309], ["Ga", 1.0, 0.3333, 0.4309], ["N", 0.0, 0.5, 0.4173], ["N", 0.1667, 0.8333, 0.4173], ["N", 0.0, 0.0, 0.4173], ["N", 0.1667, 0.3333, 0.4173], ["N", 0.3333, 0.6667, 0.4173], ["N", 0.3333, 0.1667, 0.4173], ["N", 0.5, 0.5, 0.4173], ["N", 0.6667, 0.8333, 0.4173], ["N", 0.5, 0.0, 0.4173], ["N", 0.6667, 0.3333, 0.4173], ["N", 0.8333, 0.6667, 0.4173], ["N", 0.8333, 0.1667, 0.4173], ["Ga", 0.0, 0.5, 0.3757], ["Ga", 0.1667, 0.8333, 0.3757], ["Ga", 0.0, 0.0, 0.3757], ["Ga", 0.1667, 0.3333, 0.3757], ["Ga", 0.3333, 0.6667, 0.3757], ["Ga", 0.3333, 0.1667, 0.3757], ["Ga", 0.5, 0.5, 0.3757], ["Ga", 0.6667, 0.8333, 0.3757], ["Ga", 0.5, 0.0, 0.3757], ["Ga", 0.6667, 0.3333, 0.3757], ["Ga", 0.8333, 0.6667, 0.3757], ["Ga", 0.8333, 0.1667, 0.3757], ["N", 0.1667, 0.6667, 0.362], ["N", 0.3333, 1.0, 0.362], ["N", 0.1667, 0.1667, 0.362], ["N", 0.3333, 0.5, 0.362], ["N", 0.5, 0.8333, 0.362], ["N", 0.5, 0.3333, 0.362], ["N", 0.6667, 0.6667, 0.362], ["N", 0.8333, 1.0, 0.362], ["N", 0.6667, 0.1667, 0.362], ["N", 0.8333, 0.5, 0.362], ["N", 0.0, 0.8333, 0.362], ["N", 1.0, 0.3333, 0.362], ["H", 0.3333, 1.0, 0.3404], ["H", 0.1667, 0.1667, 0.3404], ["H", 0.3333, 0.5, 0.3404], ["H", 0.5, 0.8333, 0.3404], ["H", 0.6667, 0.6667, 0.3404], ["H", 0.6667, 0.1667, 0.3404], ["H", 0.8333, 0.5, 0.3404], ["H", 0.0, 0.8333, 0.3404], ["H", 1.0, 0.3333, 0.3404], ["Ga", 0.9993, 0.5066, 0.0003], ["Ga", 0.1689, 0.8401, 0.9995], ["Ga", 0.9962, 0.0002, 0.9993], ["Ga", 0.1683, 0.3376, 0.9998], ["Ga", 0.3295, 0.6694, 0.9996], ["Ga", 0.3328, 0.1694, 0.0008], ["Ga", 0.499, 0.5062, 0.999], ["Ga", 0.668, 0.8394, 0.001], ["Ga", 0.5018, 0.004, 0.9998], ["Ga", 0.666, 0.3321, 0.0005], ["Ga", 0.8297, 0.6683, 0.0006], ["Ga", 0.8379, 0.1707, 0.0012], ["N", 0.1659, 0.6722, 0.0138], ["N", 0.3352, 0.0039, 0.014], ["N", 0.1647, 0.169, 0.0135], ["N", 0.3329, 0.5043, 0.0135], ["N", 0.4971, 0.8349, 0.0129], ["N", 0.5006, 0.3387, 0.0125], ["N", 0.6645, 0.6693, 0.0142], ["N", 0.8348, 0.0032, 0.0147], ["N", 0.6678, 0.168, 0.0144], ["N", 0.8306, 0.5013, 0.014], ["N", 0.9991, 0.8343, 0.0128], ["N", 0.0044, 0.3418, 0.0133], ["Ga", 0.1668, 0.6676, 0.0551], ["Ga", 0.3337, 0.0002, 0.0552], ["Ga", 0.1661, 0.1668, 0.055], ["Ga", 0.3334, 0.5006, 0.055], ["Ga", 0.4994, 0.8335, 0.0549], ["Ga", 0.5003, 0.3345, 0.0547], ["Ga", 0.6662, 0.6667, 0.0553], ["Ga", 0.8339, 0.0003, 0.0555], ["Ga", 0.6667, 0.1666, 0.0554], ["Ga", 0.8331, 0.5001, 0.0553], ["Ga", 0.0002, 0.8336, 0.0548], ["Ga", 0.0011, 0.3348, 0.055], ["N", 0.0, 0.5, 0.0688], ["N", 0.1667, 0.8333, 0.0688], ["N", 0.0, 0.0, 0.0688], ["N", 0.1667, 0.3333, 0.0688], ["N", 0.3333, 0.6667, 0.0688], ["N", 0.3333, 0.1667, 0.0688], ["N", 0.5, 0.5, 0.0688], ["N", 0.6667, 0.8333, 0.0688], ["N", 0.5, 0.0, 0.0688], ["N", 0.6667, 0.3333, 0.0688], ["N", 0.8333, 0.6667, 0.0688], ["N", 0.8333, 0.1667, 0.0688], ["Ga", 0.0, 0.5, 0.1104], ["Ga", 0.1667, 0.8333, 0.1104], ["Ga", 0.0, 0.0, 0.1104], ["Ga", 0.1667, 0.3333, 0.1104], ["Ga", 0.3333, 0.6667, 0.1104], ["Ga", 0.3333, 0.1667, 0.1104], ["Ga", 0.5, 0.5, 0.1104], ["Ga", 0.6667, 0.8333, 0.1104], ["Ga", 0.5, 0.0, 0.1104], ["Ga", 0.6667, 0.3333, 0.1104], ["Ga", 0.8333, 0.6667, 0.1104], ["Ga", 0.8333, 0.1667, 0.1104], ["N", 0.1667, 0.6667, 0.124], ["N", 0.3333, 1.0, 0.124], ["N", 0.1667, 0.1667, 0.124], ["N", 0.3333, 0.5, 0.124], ["N", 0.5, 0.8333, 0.124], ["N", 0.5, 0.3333, 0.124], ["N", 0.6667, 0.6667, 0.124], ["N", 0.8333, 1.0, 0.124], ["N", 0.6667, 0.1667, 0.124], ["N", 0.8333, 0.5, 0.124], ["N", 0.0, 0.8333, 0.124], ["N", 1.0, 0.3333, 0.124], ["Ga", 0.1667, 0.6667, 0.1657], ["Ga", 0.3333, 1.0, 0.1657], ["Ga", 0.1667, 0.1667, 0.1657], ["Ga", 0.3333, 0.5, 0.1657], ["Ga", 0.5, 0.8333, 0.1657], ["Ga", 0.5, 0.3333, 0.1657], ["Ga", 0.6667, 0.6667, 0.1657], ["Ga", 0.8333, 1.0, 0.1657], ["Ga", 0.6667, 0.1667, 0.1657], ["Ga", 0.8333, 0.5, 0.1657], ["Ga", 0.0, 0.8333, 0.1657], ["Ga", 1.0, 0.3333, 0.1657], ["N", 0.0, 0.5, 0.1793], ["N", 0.1667, 0.8333, 0.1793], ["N", 0.0, 0.0, 0.1793], ["N", 0.1667, 0.3333, 0.1793], ["N", 0.3333, 0.6667, 0.1793], ["N", 0.3333, 0.1667, 0.1793], ["N", 0.5, 0.5, 0.1793], ["N", 0.6667, 0.8333, 0.1793], ["N", 0.5, 0.0, 0.1793], ["N", 0.6667, 0.3333, 0.1793], ["N", 0.8333, 0.6667, 0.1793], ["N", 0.8333, 0.1667, 0.1793], ["Ga", 0.0, 0.5, 0.2209], ["Ga", 0.1667, 0.8333, 0.2209], ["Ga", 0.0, 0.0, 0.2209], ["Ga", 0.1667, 0.3333, 0.2209], ["Ga", 0.3333, 0.6667, 0.2209], ["Ga", 0.3333, 0.1667, 0.2209], ["Ga", 0.5, 0.5, 0.2209], ["Ga", 0.6667, 0.8333, 0.2209], ["Ga", 0.5, 0.0, 0.2209], ["Ga", 0.6667, 0.3333, 0.2209], ["Ga", 0.8333, 0.6667, 0.2209], ["Ga", 0.8333, 0.1667, 0.2209], ["N", 0.1667, 0.6667, 0.2345], ["N", 0.3333, 1.0, 0.2345], ["N", 0.1667, 0.1667, 0.2345], ["N", 0.3333, 0.5, 0.2345], ["N", 0.5, 0.8333, 0.2345], ["N", 0.5, 0.3333, 0.2345], ["N", 0.6667, 0.6667, 0.2345], ["N", 0.8333, 1.0, 0.2345], ["N", 0.6667, 0.1667, 0.2345], ["N", 0.8333, 0.5, 0.2345], ["N", 0.0, 0.8333, 0.2345], ["N", 1.0, 0.3333, 0.2345], ["H", 0.3333, 1.0, 0.2562], ["H", 0.1667, 0.1667, 0.2562], ["H", 0.3333, 0.5, 0.2562], ["H", 0.5, 0.8333, 0.2562], ["H", 0.6667, 0.6667, 0.2562], ["H", 0.6667, 0.1667, 0.2562], ["H", 0.8333, 0.5, 0.2562], ["H", 0.0, 0.8333, 0.2562], ["H", 1.0, 0.3333, 0.2562], ["O", 0.8624, 0.2424, 0.8656], ["O", 0.698, 0.5314, 0.9098], ["O", 0.4808, 0.6374, 0.6786], ["O", 0.9619, 0.5019, 0.6343], ["Sm", 0.6491, 0.2625, 0.8729], ["O", 0.9783, 0.8724, 0.8676], ["Hf", 0.2862, 0.5883, 0.7165], ["Hf", 0.1682, 0.9975, 0.66], ["O", 0.7786, 0.7489, 0.7411], ["O", 0.3564, 0.4571, 0.8442], ["O", 0.5151, 0.0286, 0.9605], ["O", 0.8549, 0.195, 0.6339], ["O", 0.0977, 0.4363, 0.8473], ["O", 0.6272, 0.2849, 0.8177], ["Hf", 0.9555, 0.6524, 0.6605], ["O", 0.3101, 0.9251, 0.7538], ["Hf", 0.3682, 0.4101, 0.6627], ["Hf", 0.033, 0.4754, 0.7659], ["O", 0.8264, 0.9876, 0.8385], ["O", 0.3622, 0.4131, 0.9031], ["O", 0.1265, 0.8168, 0.6372], ["O", 0.0432, 0.818, 0.6888], ["O", 0.3005, 0.8462, 0.9113], ["Hf", 0.2572, 0.497, 0.8135], ["Sm", 0.2548, 0.2427, 0.8735], ["O", 0.244, 0.0917, 0.9103], ["O", 0.2464, 0.4063, 0.6946], ["Hf", 0.3523, 0.0286, 0.9343], ["Hf", 0.7004, 0.2438, 0.7788], ["Sm", 0.5978, 0.6752, 0.7651], ["O", 0.6235, 0.5135, 0.7891], ["O", 0.9814, 0.6261, 0.908], ["O", 0.8604, 0.3063, 0.7495], ["Hf", 0.9183, 0.888, 0.7186], ["O", 0.4543, 0.9582, 0.8078], ["O", 0.4913, 0.5374, 0.9597], ["Hf", 0.2089, 0.8398, 0.717], ["O", 0.8993, 0.7359, 0.8132], ["O", 0.6529, 0.839, 0.6368], ["Hf", 0.6285, 0.9497, 0.8268], ["Sm", 0.8779, 0.007, 0.8865], ["O", 0.8498, 0.1803, 0.963], ["O", 0.874, 0.4645, 0.7905], ["O", 0.8019, 0.8627, 0.683], ["O", 0.5384, 0.7938, 0.8563], ["O", 0.693, 0.5894, 0.8523], ["O", 0.098, 0.0989, 0.6871], ["O", 0.6074, 0.3215, 0.7487], ["Hf", 0.449, 0.3599, 0.7669], ["O", 0.7946, 0.6466, 0.9613], ["O", 0.2913, 0.6483, 0.9602], ["O", 0.7489, 0.5845, 0.685], ["O", 0.3398, 0.1383, 0.6378], ["Sm", 0.5176, 0.5932, 0.8728], ["O", 0.1971, 0.8546, 0.9601], ["Hf", 0.1942, 0.033, 0.7723], ["O", 0.8663, 0.5019, 0.859], ["Sm", 0.9005, 0.0622, 0.6598], ["Sm", 0.7369, 0.1169, 0.7205], ["O", 0.5845, 0.0054, 0.6841], ["O", 0.3035, 0.7467, 0.6914], ["O", 0.4299, 0.2152, 0.8595], ["Hf", 0.6629, 0.7, 0.9385], ["O", 0.0904, 0.9087, 0.7384], ["O", 0.5731, 0.8176, 0.7933], ["O", 0.5291, 0.1228, 0.9098], ["Hf", 0.7694, 0.5336, 0.8167], ["O", 0.3714, 0.4756, 0.7829], ["O", 0.0244, 0.0054, 0.6334], ["O", 0.5273, 0.52, 0.6348], ["O", 0.6643, 0.2908, 0.6386], ["O", 0.9926, 0.5469, 0.9616], ["O", 0.4696, 0.3144, 0.6819], ["O", 0.2434, 0.2102, 0.7467], ["O", 0.1441, 0.6436, 0.7355], ["O", 0.4399, 0.7171, 0.7418], ["O", 0.1608, 0.5251, 0.9103], ["O", 0.3212, 0.0067, 0.688], ["O", 0.9442, 0.5095, 0.6869], ["Hf", 0.627, 0.416, 0.7098], ["O", 0.6841, 0.325, 0.961], ["Hf", 0.4211, 0.1065, 0.8256], ["O", 0.9236, 0.233, 0.6887], ["O", 0.2035, 0.9845, 0.8174], ["Hf", 0.8116, 0.4945, 0.9385], ["Hf", 0.3235, 0.5115, 0.9337], ["O", 0.682, 0.846, 0.9626], ["Hf", 0.8519, 0.336, 0.6634], ["O", 0.8131, 0.3397, 0.9116], ["Hf", 0.9893, 0.4424, 0.8814], ["Hf", 0.4645, 0.8153, 0.6608], ["Hf", 0.1092, 0.2349, 0.7202], ["Hf", 0.6741, 0.6871, 0.6602], ["O", 0.4782, 0.9827, 0.6358], ["O", 0.6817, 0.2686, 0.693], ["O", 0.221, 0.3335, 0.6348], ["O", 0.7678, 0.7846, 0.9014], ["Hf", 0.4133, 0.8388, 0.7733], ["O", 0.0706, 0.3587, 0.7955], ["O", 0.0631, 0.1785, 0.9041], ["O", 0.9172, 0.0649, 0.7295], ["O", 0.1954, 0.341, 0.9598], ["O", 0.3212, 0.1577, 0.9617], ["O", 0.6042, 0.0551, 0.7578], ["Sm", 0.5031, 0.8961, 0.8931], ["Hf", 0.5101, 0.1365, 0.6656], ["Hf", 0.9976, 0.9362, 0.8258], ["O", 0.0221, 0.0164, 0.7863], ["O", 0.5128, 0.4833, 0.7314], ["Hf", 0.1582, 0.6839, 0.9353], ["O", 0.4904, 0.6886, 0.9142], ["O", 0.7735, 0.1482, 0.8068], ["Hf", 0.7018, 0.1557, 0.9381], ["O", 0.3902, 0.1806, 0.7879], ["O", 0.0833, 0.1559, 0.8417], ["O", 0.8229, 0.68, 0.634], ["O", 0.7122, 0.0237, 0.9095], ["O", 0.2505, 0.6515, 0.7909], ["Hf", 0.8529, 0.6734, 0.881], ["O", 0.3359, 0.6848, 0.6334], ["Hf", 0.9544, 0.227, 0.8298], ["O", 0.1416, 0.4131, 0.7398], ["O", 0.5563, 0.0506, 0.8549], ["O", 0.0049, 0.0043, 0.9604], ["Hf", 0.1498, 0.1564, 0.9398]]}, "structure_after_r2scan": {"lattice_angstrom": [[9.567, 5.524, 0.0], [-9.567, 5.524, 0.0], [0.0, 0.0, 47.035]], "sites_fractional": [["Ga", 0.9956, 0.4974, 0.5956], ["Ga", 0.1601, 0.8238, 0.5965], ["Ga", 0.0045, 0.9945, 0.5939], ["Ga", 0.1661, 0.3288, 0.5966], ["Ga", 0.3301, 0.6636, 0.5965], ["Ga", 0.3318, 0.1618, 0.5964], ["Ga", 0.4983, 0.4984, 0.5974], ["Ga", 0.661, 0.8319, 0.5964], ["Ga", 0.4954, 0.995, 0.5962], ["Ga", 0.6663, 0.3263, 0.5996], ["Ga", 0.828, 0.6636, 0.5942], ["Ga", 0.8326, 0.1679, 0.5957], ["N", 0.1631, 0.6618, 0.5825], ["N", 0.3273, 0.9937, 0.5833], ["N", 0.1688, 0.1646, 0.5817], ["N", 0.3324, 0.4971, 0.5833], ["N", 0.4972, 0.8315, 0.5821], ["N", 0.5006, 0.3306, 0.5847], ["N", 0.661, 0.6651, 0.5827], ["N", 0.834, 0.998, 0.584], ["N", 0.6633, 0.1621, 0.583], ["N", 0.8257, 0.4938, 0.5828], ["N", 0.9971, 0.8259, 0.5813], ["N", 0.0017, 0.3334, 0.5827], ["Ga", 0.1664, 0.6662, 0.5413], ["Ga", 0.3323, 0.9991, 0.5415], ["Ga", 0.1677, 0.1672, 0.5408], ["Ga", 0.3334, 0.4997, 0.5418], ["Ga", 0.4996, 0.8333, 0.5412], ["Ga", 0.5009, 0.3333, 0.5423], ["Ga", 0.6653, 0.6664, 0.5412], ["Ga", 0.8331, 0.9997, 0.5417], ["Ga", 0.6659, 0.1665, 0.5416], ["Ga", 0.8317, 0.4983, 0.5414], ["Ga", 0.0001, 0.8322, 0.5405], ["Ga", 0.001, 0.3338, 0.5413], ["N", 0.0, 0.5, 0.5277], ["N", 0.1667, 0.8333, 0.5277], ["N", 0.0, 0.0, 0.5277], ["N", 0.1667, 0.3333, 0.5277], ["N", 0.3333, 0.6667, 0.5277], ["N", 0.3333, 0.1667, 0.5277], ["N", 0.5, 0.5, 0.5277], ["N", 0.6667, 0.8333, 0.5277], ["N", 0.5, 0.0, 0.5277], ["N", 0.6667, 0.3333, 0.5277], ["N", 0.8333, 0.6667, 0.5277], ["N", 0.8333, 0.1667, 0.5277], ["Ga", 0.0, 0.5, 0.4861], ["Ga", 0.1667, 0.8333, 0.4861], ["Ga", 0.0, 0.0, 0.4861], ["Ga", 0.1667, 0.3333, 0.4861], ["Ga", 0.3333, 0.6667, 0.4861], ["Ga", 0.3333, 0.1667, 0.4861], ["Ga", 0.5, 0.5, 0.4861], ["Ga", 0.6667, 0.8333, 0.4861], ["Ga", 0.5, 0.0, 0.4861], ["Ga", 0.6667, 0.3333, 0.4861], ["Ga", 0.8333, 0.6667, 0.4861], ["Ga", 0.8333, 0.1667, 0.4861], ["N", 0.1667, 0.6667, 0.4725], ["N", 0.3333, 1.0, 0.4725], ["N", 0.1667, 0.1667, 0.4725], ["N", 0.3333, 0.5, 0.4725], ["N", 0.5, 0.8333, 0.4725], ["N", 0.5, 0.3333, 0.4725], ["N", 0.6667, 0.6667, 0.4725], ["N", 0.8333, 1.0, 0.4725], ["N", 0.6667, 0.1667, 0.4725], ["N", 0.8333, 0.5, 0.4725], ["N", 0.0, 0.8333, 0.4725], ["N", 1.0, 0.3333, 0.4725], ["Ga", 0.1667, 0.6667, 0.4309], ["Ga", 0.3333, 1.0, 0.4309], ["Ga", 0.1667, 0.1667, 0.4309], ["Ga", 0.3333, 0.5, 0.4309], ["Ga", 0.5, 0.8333, 0.4309], ["Ga", 0.5, 0.3333, 0.4309], ["Ga", 0.6667, 0.6667, 0.4309], ["Ga", 0.8333, 1.0, 0.4309], ["Ga", 0.6667, 0.1667, 0.4309], ["Ga", 0.8333, 0.5, 0.4309], ["Ga", 0.0, 0.8333, 0.4309], ["Ga", 1.0, 0.3333, 0.4309], ["N", 0.0, 0.5, 0.4173], ["N", 0.1667, 0.8333, 0.4173], ["N", 0.0, 0.0, 0.4173], ["N", 0.1667, 0.3333, 0.4173], ["N", 0.3333, 0.6667, 0.4173], ["N", 0.3333, 0.1667, 0.4173], ["N", 0.5, 0.5, 0.4173], ["N", 0.6667, 0.8333, 0.4173], ["N", 0.5, 0.0, 0.4173], ["N", 0.6667, 0.3333, 0.4173], ["N", 0.8333, 0.6667, 0.4173], ["N", 0.8333, 0.1667, 0.4173], ["Ga", 0.0, 0.5, 0.3757], ["Ga", 0.1667, 0.8333, 0.3757], ["Ga", 0.0, 0.0, 0.3757], ["Ga", 0.1667, 0.3333, 0.3757], ["Ga", 0.3333, 0.6667, 0.3757], ["Ga", 0.3333, 0.1667, 0.3757], ["Ga", 0.5, 0.5, 0.3757], ["Ga", 0.6667, 0.8333, 0.3757], ["Ga", 0.5, 0.0, 0.3757], ["Ga", 0.6667, 0.3333, 0.3757], ["Ga", 0.8333, 0.6667, 0.3757], ["Ga", 0.8333, 0.1667, 0.3757], ["N", 0.1667, 0.6667, 0.362], ["N", 0.3333, 1.0, 0.362], ["N", 0.1667, 0.1667, 0.362], ["N", 0.3333, 0.5, 0.362], ["N", 0.5, 0.8333, 0.362], ["N", 0.5, 0.3333, 0.362], ["N", 0.6667, 0.6667, 0.362], ["N", 0.8333, 1.0, 0.362], ["N", 0.6667, 0.1667, 0.362], ["N", 0.8333, 0.5, 0.362], ["N", 0.0, 0.8333, 0.362], ["N", 1.0, 0.3333, 0.362], ["H", 0.3333, 1.0, 0.3404], ["H", 0.1667, 0.1667, 0.3404], ["H", 0.3333, 0.5, 0.3404], ["H", 0.5, 0.8333, 0.3404], ["H", 0.6667, 0.6667, 0.3404], ["H", 0.6667, 0.1667, 0.3404], ["H", 0.8333, 0.5, 0.3404], ["H", 0.0, 0.8333, 0.3404], ["H", 1.0, 0.3333, 0.3404], ["Ga", 0.0016, 0.5069, 0.0005], ["Ga", 0.1709, 0.8404, 0.9998], ["Ga", 0.9985, 0.0011, 0.9992], ["Ga", 0.1706, 0.3382, 0.9998], ["Ga", 0.3317, 0.6698, 0.9998], ["Ga", 0.3347, 0.1699, 0.0008], ["Ga", 0.5016, 0.5071, 0.9992], ["Ga", 0.6708, 0.8404, 0.0014], ["Ga", 0.5036, 0.0045, 0.9999], ["Ga", 0.6684, 0.3325, 0.0004], ["Ga", 0.8315, 0.6677, 0.0005], ["Ga", 0.8396, 0.171, 0.0015], ["N", 0.1682, 0.6727, 0.014], ["N", 0.3373, 0.0047, 0.0141], ["N", 0.1668, 0.1697, 0.0136], ["N", 0.3352, 0.5047, 0.0135], ["N", 0.4995, 0.8355, 0.013], ["N", 0.5029, 0.3393, 0.0125], ["N", 0.6673, 0.67, 0.0142], ["N", 0.8375, 0.0041, 0.0149], ["N", 0.6696, 0.1686, 0.0145], ["N", 0.8327, 0.5017, 0.014], ["N", 0.0005, 0.8345, 0.0127], ["N", 0.0068, 0.3423, 0.0134], ["Ga", 0.167, 0.6676, 0.0551], ["Ga", 0.334, 0.0004, 0.0552], ["Ga", 0.1662, 0.1669, 0.0549], ["Ga", 0.3336, 0.5006, 0.0549], ["Ga", 0.4996, 0.8336, 0.0548], ["Ga", 0.5006, 0.3346, 0.0546], ["Ga", 0.6666, 0.6667, 0.0552], ["Ga", 0.8343, 0.0005, 0.0556], ["Ga", 0.6668, 0.1667, 0.0554], ["Ga", 0.8332, 0.5002, 0.0552], ["Ga", 0.0001, 0.8336, 0.0546], ["Ga", 0.0015, 0.3349, 0.055], ["N", 0.0, 0.5, 0.0688], ["N", 0.1667, 0.8333, 0.0688], ["N", 0.0, 0.0, 0.0688], ["N", 0.1667, 0.3333, 0.0688], ["N", 0.3333, 0.6667, 0.0688], ["N", 0.3333, 0.1667, 0.0688], ["N", 0.5, 0.5, 0.0688], ["N", 0.6667, 0.8333, 0.0688], ["N", 0.5, 0.0, 0.0688], ["N", 0.6667, 0.3333, 0.0688], ["N", 0.8333, 0.6667, 0.0688], ["N", 0.8333, 0.1667, 0.0688], ["Ga", 0.0, 0.5, 0.1104], ["Ga", 0.1667, 0.8333, 0.1104], ["Ga", 0.0, 0.0, 0.1104], ["Ga", 0.1667, 0.3333, 0.1104], ["Ga", 0.3333, 0.6667, 0.1104], ["Ga", 0.3333, 0.1667, 0.1104], ["Ga", 0.5, 0.5, 0.1104], ["Ga", 0.6667, 0.8333, 0.1104], ["Ga", 0.5, 0.0, 0.1104], ["Ga", 0.6667, 0.3333, 0.1104], ["Ga", 0.8333, 0.6667, 0.1104], ["Ga", 0.8333, 0.1667, 0.1104], ["N", 0.1667, 0.6667, 0.124], ["N", 0.3333, 1.0, 0.124], ["N", 0.1667, 0.1667, 0.124], ["N", 0.3333, 0.5, 0.124], ["N", 0.5, 0.8333, 0.124], ["N", 0.5, 0.3333, 0.124], ["N", 0.6667, 0.6667, 0.124], ["N", 0.8333, 1.0, 0.124], ["N", 0.6667, 0.1667, 0.124], ["N", 0.8333, 0.5, 0.124], ["N", 0.0, 0.8333, 0.124], ["N", 1.0, 0.3333, 0.124], ["Ga", 0.1667, 0.6667, 0.1657], ["Ga", 0.3333, 1.0, 0.1657], ["Ga", 0.1667, 0.1667, 0.1657], ["Ga", 0.3333, 0.5, 0.1657], ["Ga", 0.5, 0.8333, 0.1657], ["Ga", 0.5, 0.3333, 0.1657], ["Ga", 0.6667, 0.6667, 0.1657], ["Ga", 0.8333, 1.0, 0.1657], ["Ga", 0.6667, 0.1667, 0.1657], ["Ga", 0.8333, 0.5, 0.1657], ["Ga", 0.0, 0.8333, 0.1657], ["Ga", 1.0, 0.3333, 0.1657], ["N", 0.0, 0.5, 0.1793], ["N", 0.1667, 0.8333, 0.1793], ["N", 0.0, 0.0, 0.1793], ["N", 0.1667, 0.3333, 0.1793], ["N", 0.3333, 0.6667, 0.1793], ["N", 0.3333, 0.1667, 0.1793], ["N", 0.5, 0.5, 0.1793], ["N", 0.6667, 0.8333, 0.1793], ["N", 0.5, 0.0, 0.1793], ["N", 0.6667, 0.3333, 0.1793], ["N", 0.8333, 0.6667, 0.1793], ["N", 0.8333, 0.1667, 0.1793], ["Ga", 0.0, 0.5, 0.2209], ["Ga", 0.1667, 0.8333, 0.2209], ["Ga", 0.0, 0.0, 0.2209], ["Ga", 0.1667, 0.3333, 0.2209], ["Ga", 0.3333, 0.6667, 0.2209], ["Ga", 0.3333, 0.1667, 0.2209], ["Ga", 0.5, 0.5, 0.2209], ["Ga", 0.6667, 0.8333, 0.2209], ["Ga", 0.5, 0.0, 0.2209], ["Ga", 0.6667, 0.3333, 0.2209], ["Ga", 0.8333, 0.6667, 0.2209], ["Ga", 0.8333, 0.1667, 0.2209], ["N", 0.1667, 0.6667, 0.2345], ["N", 0.3333, 1.0, 0.2345], ["N", 0.1667, 0.1667, 0.2345], ["N", 0.3333, 0.5, 0.2345], ["N", 0.5, 0.8333, 0.2345], ["N", 0.5, 0.3333, 0.2345], ["N", 0.6667, 0.6667, 0.2345], ["N", 0.8333, 1.0, 0.2345], ["N", 0.6667, 0.1667, 0.2345], ["N", 0.8333, 0.5, 0.2345], ["N", 0.0, 0.8333, 0.2345], ["N", 1.0, 0.3333, 0.2345], ["H", 0.3333, 1.0, 0.2562], ["H", 0.1667, 0.1667, 0.2562], ["H", 0.3333, 0.5, 0.2562], ["H", 0.5, 0.8333, 0.2562], ["H", 0.6667, 0.6667, 0.2562], ["H", 0.6667, 0.1667, 0.2562], ["H", 0.8333, 0.5, 0.2562], ["H", 0.0, 0.8333, 0.2562], ["H", 1.0, 0.3333, 0.2562], ["O", 0.8783, 0.2327, 0.8651], ["O", 0.7032, 0.5154, 0.9074], ["O", 0.512, 0.6783, 0.6839], ["O", 0.965, 0.502, 0.6341], ["Sm", 0.6593, 0.2802, 0.8729], ["O", 0.9822, 0.8623, 0.8641], ["Hf", 0.3493, 0.5946, 0.7142], ["Hf", 0.1837, 0.9845, 0.6591], ["O", 0.7939, 0.7427, 0.738], ["O", 0.3709, 0.4677, 0.8434], ["O", 0.5184, 0.0284, 0.9608], ["O", 0.8543, 0.1934, 0.6343], ["O", 0.1111, 0.4306, 0.8467], ["O", 0.6415, 0.2882, 0.8171], ["Hf", 0.9526, 0.6503, 0.6596], ["O", 0.3248, 0.9241, 0.7528], ["Hf", 0.3412, 0.3326, 0.6586], ["Hf", 0.0419, 0.4708, 0.7625], ["O", 0.8452, 0.9927, 0.8349], ["O", 0.3702, 0.4171, 0.9038], ["O", 0.131, 0.8056, 0.6361], ["O", 0.052, 0.817, 0.6877], ["O", 0.2993, 0.8482, 0.9117], ["Hf", 0.2721, 0.5034, 0.8123], ["Sm", 0.2607, 0.2459, 0.8726], ["O", 0.2461, 0.0915, 0.9106], ["O", 0.2883, 0.4054, 0.6918], ["Hf", 0.3557, 0.0302, 0.9344], ["Hf", 0.7132, 0.2475, 0.7781], ["Sm", 0.6344, 0.687, 0.7697], ["O", 0.6322, 0.501, 0.7889], ["O", 0.9879, 0.6333, 0.9099], ["O", 0.8732, 0.3018, 0.7479], ["Hf", 0.9333, 0.8817, 0.7162], ["O", 0.4757, 0.9723, 0.8069], ["O", 0.4983, 0.5407, 0.9601], ["Hf", 0.2134, 0.8243, 0.7183], ["O", 0.885, 0.7363, 0.8078], ["O", 0.6416, 0.8247, 0.636], ["Hf", 0.6476, 0.9654, 0.8271], ["Sm", 0.8791, 0.0043, 0.8847], ["O", 0.8528, 0.1796, 0.9635], ["O", 0.8881, 0.4636, 0.7889], ["O", 0.8239, 0.8643, 0.6795], ["O", 0.5772, 0.8116, 0.8571], ["O", 0.7083, 0.5718, 0.8518], ["O", 0.1517, 0.1288, 0.6824], ["O", 0.6168, 0.3227, 0.748], ["Hf", 0.456, 0.3624, 0.7652], ["O", 0.7958, 0.6422, 0.9611], ["O", 0.297, 0.6506, 0.9606], ["O", 0.7493, 0.5803, 0.6836], ["O", 0.3444, 0.1547, 0.6373], ["Sm", 0.538, 0.5957, 0.8731], ["O", 0.2009, 0.855, 0.9607], ["Hf", 0.2091, 0.0351, 0.7706], ["O", 0.8951, 0.5056, 0.8591], ["Sm", 0.9375, 0.0804, 0.6584], ["Sm", 0.753, 0.1074, 0.7198], ["O", 0.5971, 0.0054, 0.6829], ["O", 0.315, 0.7354, 0.6942], ["O", 0.4373, 0.2177, 0.8586], ["Hf", 0.6696, 0.7039, 0.9392], ["O", 0.1081, 0.9155, 0.7363], ["O", 0.5993, 0.8364, 0.7942], ["O", 0.5343, 0.1265, 0.9104], ["Hf", 0.7837, 0.5315, 0.815], ["O", 0.3906, 0.4842, 0.7823], ["O", 0.0404, 0.9921, 0.6321], ["O", 0.501, 0.4971, 0.6379], ["O", 0.6704, 0.2927, 0.6387], ["O", 0.997, 0.5456, 0.962], ["O", 0.48, 0.2931, 0.6839], ["O", 0.2577, 0.2146, 0.7452], ["O", 0.1287, 0.6459, 0.7389], ["O", 0.4705, 0.7282, 0.7435], ["O", 0.17, 0.5284, 0.9104], ["O", 0.3343, 0.9921, 0.6853], ["O", 0.9498, 0.5168, 0.687], ["Hf", 0.6363, 0.4145, 0.7095], ["O", 0.6894, 0.3256, 0.9612], ["Hf", 0.4302, 0.1102, 0.8247], ["O", 0.9616, 0.2561, 0.6882], ["O", 0.2127, 0.9798, 0.8152], ["Hf", 0.8173, 0.4927, 0.9381], ["Hf", 0.3306, 0.5152, 0.9339], ["O", 0.6905, 0.8488, 0.9631], ["Hf", 0.8687, 0.3418, 0.6644], ["O", 0.8274, 0.3383, 0.9121], ["Hf", 0.0021, 0.4305, 0.8811], ["Hf", 0.4657, 0.817, 0.6609], ["Hf", 0.1344, 0.2489, 0.7176], ["Hf", 0.6707, 0.6853, 0.6611], ["O", 0.4791, 0.9844, 0.6353], ["O", 0.702, 0.2683, 0.6933], ["O", 0.1807, 0.3013, 0.6346], ["O", 0.7781, 0.7752, 0.9016], ["Hf", 0.4369, 0.8483, 0.7733], ["O", 0.089, 0.3647, 0.7934], ["O", 0.067, 0.1822, 0.904], ["O", 0.9451, 0.0669, 0.7239], ["O", 0.2017, 0.3435, 0.9599], ["O", 0.3241, 0.1589, 0.9619], ["O", 0.6184, 0.0588, 0.7574], ["Sm", 0.5055, 0.8979, 0.8928], ["Hf", 0.5284, 0.1375, 0.6667], ["Hf", 0.0045, 0.9351, 0.8228], ["O", 0.0355, 0.0178, 0.7834], ["O", 0.5227, 0.4892, 0.7298], ["Hf", 0.1621, 0.6857, 0.9358], ["O", 0.4999, 0.6916, 0.9151], ["O", 0.7904, 0.1578, 0.8058], ["Hf", 0.7065, 0.1556, 0.9383], ["O", 0.3996, 0.1882, 0.7878], ["O", 0.0976, 0.1544, 0.8381], ["O", 0.8155, 0.6729, 0.6332], ["O", 0.7166, 0.0211, 0.911], ["O", 0.2856, 0.6709, 0.7934], ["Hf", 0.8683, 0.6696, 0.8807], ["O", 0.3358, 0.68, 0.6344], ["Hf", 0.9724, 0.2299, 0.8277], ["O", 0.1756, 0.4314, 0.7359], ["O", 0.5647, 0.0572, 0.8547], ["O", 0.0103, 0.0067, 0.9604], ["Hf", 0.154, 0.159, 0.9397]]}, "definitions": "The barrier for holes is the channel's valence edge less the insulator's, and that for electrons is the insulator's conduction edge less the channel's. By our own rule, the glass's valence edge passes over one filled level for every 20 anions, which in oxides usually puts it 0.2 to 0.7 eV under the highest, and with nitrogen can put it further. Its conduction edge passes over up to as many empty levels that are spread over fewer than ten atoms.", "run_times": ["r²SCAN and HSE06 on the channel's crystal in our DFT code (4 atoms): 11 s on 16 vCPUs (Intel Xeon).", "melt, quench and vibrations of the glass with PET-MAD, 6 runs (87 atoms): 969 to 1,688 s each on 4 vCPUs (AMD EPYC, Intel Xeon).", "r²SCAN relaxation of the glass in our DFT code, 6 runs (87 atoms): 124 to 703 s each on 16 vCPUs (AMD EPYC, Intel Xeon).", "levels of the glass in our DFT code, once with HSE06 and twice with dielectric-dependent PBE0, 6 runs (87 atoms): 295 to 538 s each on 16 vCPUs (AMD EPYC, Intel Xeon).", "melt and quench of the insulator on the channel with PET-MAD, 10 runs (293 atoms): 997 to 1,511 s each on 16 vCPUs (AMD EPYC, Intel Xeon).", "r²SCAN relaxation of the stack in our DFT code, 10 runs (383 atoms): 609 to 1,025 s each on 16 vCPUs (AMD EPYC, Intel Xeon)."]}